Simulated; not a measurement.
{"formula": "PdSbO4", "space_group": "Cmmm", "property": "orbital make-up of the electronic states", "method": {"name": "r²SCAN, with Löwdin's projections of the states", "program": "our DFT code", "known_error": "In our tests on 61 crystals, our DFT code and VASP agreed within 0.05 eV on a centre and 1 point on a share nine times in ten, but another choice of orbitals often changes a share by 10 to 60% of itself, and typically moves a centre by 0.1 eV, or by 0.3 for an early metal's d and 0.7 for a metal's p."}, "notes": ["Our DFT code projects the states on free atoms' orbitals, made orthogonal by Löwdin's method, and our own script averages over energy, so counts and shares are approximate.", "A shell's centre is the mean energy of the middle 80% of its filled states, over all its element's atoms, and its marks are the means around their 10% and 90% points. Its count includes its share of the bonds, so a formally empty shell has one too.", "What a shell has below the lowest energy that is counted, as in the 2s bands of N, O and F, is left out, so its count can be short.", "Energies are from the Fermi level, and states are counted down to −12 eV, or −17 for Sb 5s. A shell may have gaps between its marks, so its centre is a mean and needn't be a level. Weight in a distant band can pull a mark far out, and the centre too.", "Densities of states are of both spins, and are converged to about 5%, except beside narrow peaks and in dips. Those at the Fermi level are averaged over about 0.1 eV, so beside a steep edge they take in its tail.", "The rest of the states lies in shells that aren't named, such as most elements' outer s, or in no orbital, as between the atoms. Most metals' empty p shells aren't projected on, so their neighbours' counts and shares take in part of that weight.", "These states are calculated without spin–orbit coupling, which would split Sb 5p.", "The remaining notes are on the crystal's structure and ground state.", "Without a U, r²SCAN can turn an insulating oxide or halide with moments into a metal.", "r²SCAN can give a metal moments that are too large, or that the real one lacks, and can choose the wrong order."], "values": {"filled_shells": {"Pd 4d": {"electrons_per_atom": 8.1, "centre_eV": -3.86, "lower_mark_eV": -7.0, "upper_mark_eV": -1.3}, "Sb 5s": {"electrons_per_atom": 0.8, "centre_eV": -9.91, "lower_mark_eV": -11.0, "upper_mark_eV": -4.4}, "Sb 5p": {"electrons_per_atom": 1.1, "centre_eV": -6.62, "lower_mark_eV": -8.0, "upper_mark_eV": -3.4}, "O 2p": {"electrons_per_atom": 5.0, "centre_eV": -4.68, "lower_mark_eV": -8.0, "upper_mark_eV": -2.1}}, "states_at_the_fermi_level_per_eV_per_atom": 0.19, "mean_states_per_eV_per_atom_in_ranges_from_the_fermi_level": {"−1.5 to 0 eV": 0.24, "−0.3 to 0 eV": 0.24, "0 to 0.3 eV": 0.19, "0 to 1.5 eV": 0.31}, "shares_at_the_fermi_level_percent": {"Pd 4d": 46, "O 2p": 38, "Sb 5s": 3, "Sb 5p": 2, "the rest": 10}, "states_at_the_fermi_level_per_eV_per_atom_of_its_element": {"Pd 4d": 0.53, "Sb 5s": 0.033, "Sb 5p": 0.024, "O 2p": 0.11}}, "structure": {"cell": {"a": 6.501, "b": 6.677, "c": 3.205}, "sites": [["Pd", "2a", 0, 0, 0], ["Sb", "2c", 0.5, 0, 0.5], ["O", "4h", 0.1977, 0, 0.5], ["O", "4i", 0, 0.3104, 0]], "relaxed_in": "r²SCAN", "starting_structure": "a calculated one from the Open Quantum Materials Database"}, "ground_state": {"method": "r²SCAN", "program": "our DFT code", "energy_above_hull_meV_per_atom": 34, "magnetic_order": "antiferromagnetic"}, "notes_on_the_results": {"notes": ["Within 1.5 eV of the Fermi level the density of states, per eV and atom and averaged over about 0.1 eV, is highest (0.60) at the lower end of that range. Within 1.5 eV of the Fermi level it is lowest (0.048) at −0.80 eV.", "The remaining notes are on the crystal's structure and ground state.", "The crystal lies 34 meV per atom above another structure of this formula, one from OQMD in space group I4_1md."]}, "run_times": {"this_property": ["Our DFT code, r²SCAN single point with density of states (12 atoms, 396 k-points, 2,000-point k-mesh for the density of states, spin-polarised): 24 s on 16 vCPUs (AMD EPYC)."]}}